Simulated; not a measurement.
{"material": "amorphous Ti₀.₉Y₀.₁O₁.₁₉N₀.₅₁ on SiGe₃", "family": "amorphous insulators on silicon, germanium and other cubic channels", "design": {"channel": "SiGe3", "host": "Ti", "guest": "Y", "share": 0.1, "nitrogen": 0.3}, "what": "one periodic stack of amorphous Ti₀.₉Y₀.₁O₁.₁₉N₀.₅₁ and SiGe₃(001), with two interfaces", "formula": "Ti44Y5Ge64N29O68Si24", "method": "A stack is periodic, with two abrupt interfaces on SiGe₃(001), and has no native oxide, interlayer, hydrogen or fixed charge. The insulator has just enough extra anions to take the electrons of the faces' cut bonds. The channel is an unstrained, ordered cell of eight atoms, and not a random alloy. The insulator was melted and quenched between the faces by the learned potential PET-MAD, with every mass set to 25 u, under restraints that keep the channel whole, its back bonds free of anions, the anions apart and the film unpolarised. Then r²SCAN relaxed it for up to about eight steps at one k-point, with the channel's inner planes held, and lined up the two sides by the potentials at their atoms. The insulator's edges are medians over 6 cells of the glass alone, which PET-MAD quenched and r²SCAN relaxed. They are from PBE0 with 1/ε∞ of exact exchange, in one snapshot of PET-MAD's zero-point and 300 K vibrations. The channel's edges are HSE06's at r²SCAN's lattice, with the valence edge raised as spin–orbit coupling raises r²SCAN's. The code is our DFT code, but for the channel's lattice and spin–orbit shift and the glass's ε∞, which are VASP's.", "check_against_measurements": {"summary": "This method failed its check, against internal photoemission from one group on 12 channels and photoemission from seven groups on silicon. Between channels, a change in the insulator's conduction edge over the channel's valence edge was 0.68 eV off (root mean square), where 0.5 was allowed and predicting no change gives 0.70. A change of insulator was 0.69 eV off for electrons, against 0.64, and 0.87 for holes, against 0.92. Without silica, both were about twice as far off as predicting no change. Against internal photoemission, the conduction edges of insulators other than silica lay 0.5 eV too low on silicon, on average, and 0.5 eV too high on germanium. Barriers for holes were 0.7 eV too high on average, and Al₂O₃'s and HfO₂'s on silicon 0.9 to 2.3 eV too high. Nine of the alloy channels weren't compared, SiGe among them. The channel's gap, which the barrier for electrons subtracts, is unchecked, as are the density, the permittivity and the bonds.", "properties": {}}, "caveats": ["The potential feels no long-range field, and it sets where the ions near the interface end up, and so the interface's dipole. Melting eight pairs again in r²SCAN moved their mean barriers by up to 0.7 eV, and the standard errors leave that out.", "A stack has a gap if r²SCAN gives it over 0.3 eV at its one k-point. The others are averaged in, and the mean is unsound if they are the majority.", "By our own rule, a cell is partly crystallised if its cations' strongest Bragg peak is over half a perfect crystal's. Glassy ones have 0.15 to 0.4 of it, and some lie between.", "The hybrid's gaps of these glasses can miss those of real films by about 2 eV either way. Silica's is 9.9 eV against a measured 8.9 (Afanas'ev and Stesmans, 2000)."], "this_stack": {"electron_barrier_ev": 1.073, "hole_barrier_ev": 1.236, "r2scan_gap_at_one_k_point_ev": 0.285}, "mean_of_all_stacks": {"electron_barrier_ev": 0.331, "hole_barrier_ev": 1.98, "percent_with_a_gap": 70.0}, "partly_crystallised": false, "strongest_bragg_peak_of_the_cations": 0.192, "mean_atom_of_the_channel_faces": {"bonds_to_insulator_anions": 1.875, "bonds_to_insulator_cations": 0.125, "bonds_along_the_face": 0.125, "share_with_under_four_bonds": 0.0}, "largest_force_left_ev_angstrom": 0.131, "quench_ps": 14.1, "structure_from_learned_potential": {"lattice_angstrom": [[11.229, 0.0, 0.0], [0.0, 11.229, 0.0], [0.0, 0.0, 30.71]], "sites_fractional": [["Ge", 0.9734, 0.979, 0.4503], ["Ge", 0.2742, 0.2612, 0.4565], ["Ge", 0.9959, 0.4963, 0.4455], ["Ge", 0.2771, 0.7811, 0.4489], ["Ge", 0.4467, 0.9432, 0.4549], ["Ge", 0.782, 0.2673, 0.4594], ["Ge", 0.4844, 0.4802, 0.4591], ["Ge", 0.7873, 0.7844, 0.4581], ["Ge", 0.3771, 0.1155, 0.4104], ["Ge", 0.3779, 0.6204, 0.4103], ["Ge", 0.863, 0.1204, 0.4074], ["Ge", 0.8729, 0.6381, 0.4065], ["Si", 0.1363, 0.3716, 0.4089], ["Si", 0.1272, 0.8826, 0.4068], ["Si", 0.6317, 0.3753, 0.4149], ["Si", 0.6243, 0.8727, 0.4145], ["Si", 0.2493, 0.0034, 0.364], ["Si", 0.2512, 0.4994, 0.3652], ["Si", 0.7385, 0.9957, 0.3658], ["Si", 0.7476, 0.5003, 0.3671], ["Ge", 0.0011, 0.2485, 0.3665], ["Ge", 0.0063, 0.7542, 0.3634], ["Ge", 0.5065, 0.2508, 0.3681], ["Ge", 0.5053, 0.7491, 0.3666], ["Ge", 0.1264, 0.1236, 0.3199], ["Ge", 0.3736, 0.3764, 0.3199], ["Ge", 0.1264, 0.6236, 0.3199], ["Ge", 0.3736, 0.8764, 0.3199], ["Ge", 0.6264, 0.1236, 0.3199], ["Ge", 0.8736, 0.3764, 0.3199], ["Ge", 0.6264, 0.6236, 0.3199], ["Ge", 0.8736, 0.8764, 0.3199], ["Ge", 0.0014, 0.9986, 0.2732], ["Ge", 0.2486, 0.2514, 0.2732], ["Ge", 0.0014, 0.4986, 0.2732], ["Ge", 0.2486, 0.7514, 0.2732], ["Ge", 0.5014, 0.9986, 0.2732], ["Ge", 0.7486, 0.2514, 0.2732], ["Ge", 0.5014, 0.4986, 0.2732], ["Ge", 0.7486, 0.7514, 0.2732], ["Ge", 0.3736, 0.1236, 0.2275], ["Ge", 0.3736, 0.6236, 0.2275], ["Ge", 0.8736, 0.1236, 0.2275], ["Ge", 0.8736, 0.6236, 0.2275], ["Si", 0.1264, 0.3764, 0.2275], ["Si", 0.1264, 0.8764, 0.2275], ["Si", 0.6264, 0.3764, 0.2275], ["Si", 0.6264, 0.8764, 0.2275], ["Si", 0.2486, 0.9986, 0.1828], ["Si", 0.2486, 0.4986, 0.1828], ["Si", 0.7486, 0.9986, 0.1828], ["Si", 0.7486, 0.4986, 0.1828], ["Ge", 0.0014, 0.2514, 0.1828], ["Ge", 0.0014, 0.7514, 0.1828], ["Ge", 0.5014, 0.2514, 0.1828], ["Ge", 0.5014, 0.7514, 0.1828], ["Ge", 0.1264, 0.1236, 0.1371], ["Ge", 0.3736, 0.3764, 0.1371], ["Ge", 0.1264, 0.6236, 0.1371], ["Ge", 0.3736, 0.8764, 0.1371], ["Ge", 0.6264, 0.1236, 0.1371], ["Ge", 0.8736, 0.3764, 0.1371], ["Ge", 0.6264, 0.6236, 0.1371], ["Ge", 0.8736, 0.8764, 0.1371], ["Ge", 0.0111, 0.996, 0.0903], ["Ge", 0.2453, 0.2529, 0.089], ["Ge", 0.0027, 0.5038, 0.0883], ["Ge", 0.2518, 0.7421, 0.0887], ["Ge", 0.5013, 0.9972, 0.089], ["Ge", 0.7507, 0.2489, 0.0887], ["Ge", 0.5029, 0.499, 0.0864], ["Ge", 0.7455, 0.7476, 0.0879], ["Ge", 0.361, 0.114, 0.0451], ["Ge", 0.3632, 0.6104, 0.0369], ["Ge", 0.8923, 0.1285, 0.0456], ["Ge", 0.8707, 0.6224, 0.041], ["Si", 0.1372, 0.3904, 0.0417], ["Si", 0.132, 0.8694, 0.0445], ["Si", 0.6273, 0.3703, 0.0407], ["Si", 0.6189, 0.8702, 0.0405], ["Si", 0.2572, 0.9755, 0.9962], ["Si", 0.2683, 0.4672, 0.9835], ["Si", 0.7793, 0.9818, 0.0097], ["Si", 0.7747, 0.4694, 0.9972], ["Ge", 0.0008, 0.2783, 0.9976], ["Ge", 0.9794, 0.7779, 0.9984], ["Ge", 0.4666, 0.261, 0.001], ["Ge", 0.4551, 0.7526, 0.9835], ["O", 0.0393, 0.6398, 0.7152], ["O", 0.4962, 0.1688, 0.9505], ["O", 0.2912, 0.3854, 0.8788], ["N", 0.034, 0.7306, 0.9476], ["N", 0.2227, 0.53, 0.9354], ["Ti", 0.8352, 0.4816, 0.9041], ["O", 0.2212, 0.0668, 0.7102], ["O", 0.8195, 0.6342, 0.7393], ["N", 0.1683, 0.7453, 0.7834], ["N", 0.8974, 0.3808, 0.4646], ["N", 0.798, 0.3488, 0.7149], ["Ti", 0.0763, 0.1443, 0.534], ["N", 0.3638, 0.3536, 0.9687], ["Ti", 0.3959, 0.2731, 0.9079], ["O", 0.9096, 0.0851, 0.7284], ["O", 0.6939, 0.7511, 0.808], ["Ti", 0.5446, 0.0063, 0.9614], ["N", 0.888, 0.8833, 0.485], ["O", 0.2326, 0.6012, 0.5723], ["Ti", 0.8003, 0.218, 0.7512], ["O", 0.9238, 0.0897, 0.9083], ["N", 0.489, 0.2913, 0.7204], ["N", 0.4348, 0.2039, 0.5615], ["Ti", 0.37, 0.6866, 0.6884], ["Ti", 0.3225, 0.1902, 0.7112], ["N", 0.115, 0.4697, 0.8386], ["Y", 0.1931, 0.0381, 0.6391], ["O", 0.6772, 0.0524, 0.5567], ["O", 0.8651, 0.89, 0.9826], ["O", 0.7889, 0.5857, 0.8627], ["O", 0.8466, 0.839, 0.6839], ["O", 0.3561, 0.8572, 0.7812], ["O", 0.0162, 0.9417, 0.629], ["Ti", 0.0582, 0.3331, 0.8061], ["O", 0.817, 0.8199, 0.5922], ["Ti", 0.3359, 0.6812, 0.7898], ["O", 0.9122, 0.8284, 0.7828], ["Ti", 0.5588, 0.0472, 0.8589], ["O", 0.2029, 0.7133, 0.4931], ["O", 0.0392, 0.2595, 0.8651], ["O", 0.4722, 0.1888, 0.8589], ["Ti", 0.8185, 0.4981, 0.6025], ["Ti", 0.6373, 0.0774, 0.6608], ["O", 0.769, 0.4849, 0.5401], ["O", 0.0437, 0.896, 0.7179], ["N", 0.5924, 0.9437, 0.9127], ["O", 0.9063, 0.2619, 0.7974], ["O", 0.3761, 0.3727, 0.4736], ["Ti", 0.5174, 0.2218, 0.7753], ["Ti", 0.3645, 0.8376, 0.9035], ["N", 0.449, 0.365, 0.7975], ["Ti", 0.8691, 0.1789, 0.8575], ["O", 0.6288, 0.7936, 0.7186], ["O", 0.6752, 0.1395, 0.7172], ["Ti", 0.9032, 0.3995, 0.528], ["Ti", 0.0877, 0.5872, 0.7945], ["N", 0.4484, 0.6485, 0.7431], ["O", 0.5258, 0.5438, 0.5088], ["N", 0.1511, 0.0391, 0.9664], ["Ti", 0.121, 0.3839, 0.8974], ["O", 0.3325, 0.1886, 0.6499], ["O", 0.2606, 0.5603, 0.672], ["N", 0.6063, 0.9233, 0.6272], ["O", 0.0434, 0.7786, 0.5564], ["O", 0.4039, 0.9554, 0.863], ["Ti", 0.9401, 0.7579, 0.7263], ["N", 0.3768, 0.5827, 0.8386], ["Y", 0.2737, 0.0919, 0.831], ["Ti", 0.4458, 0.2669, 0.6144], ["O", 0.4858, 0.0246, 0.6872], ["Ti", 0.6411, 0.6286, 0.5379], ["Ti", 0.6316, 0.3252, 0.6887], ["Ti", 0.1047, 0.102, 0.9166], ["Ti", 0.8381, 0.7435, 0.8416], ["Ti", 0.4442, 0.8996, 0.6466], ["O", 0.0311, 0.2926, 0.5509], ["O", 0.2072, 0.2717, 0.8006], ["O", 0.9299, 0.0656, 0.5577], ["Ti", 0.1251, 0.8333, 0.8392], ["O", 0.0301, 0.5318, 0.5014], ["O", 0.8178, 0.8551, 0.8808], ["N", 0.4479, 0.6963, 0.9265], ["N", 0.3921, 0.9645, 0.5947], ["O", 0.8275, 0.563, 0.6589], ["N", 0.0128, 0.7048, 0.8473], ["Ti", 0.1012, 0.6498, 0.9067], ["O", 0.4592, 0.9941, 0.5099], ["O", 0.9013, 0.0528, 0.82], ["O", 0.5815, 0.4773, 0.6885], ["O", 0.9979, 0.4956, 0.9103], ["N", 0.721, 0.1049, 0.873], ["O", 0.8759, 0.3724, 0.9817], ["N", 0.7877, 0.2469, 0.5184], ["Ti", 0.5619, 0.935, 0.5674], ["Ti", 0.3008, 0.431, 0.8158], ["Ti", 0.2092, 0.8845, 0.7466], ["N", 0.6049, 0.2278, 0.6365], ["O", 0.8471, 0.3268, 0.6021], ["O", 0.182, 0.3762, 0.6097], ["Ti", 0.3864, 0.5467, 0.898], ["O", 0.2285, 0.3277, 0.7131], ["O", 0.2407, 0.184, 0.5049], ["Ti", 0.9384, 0.893, 0.5741], ["N", 0.1353, 0.9803, 0.7911], ["O", 0.7371, 0.677, 0.4944], ["N", 0.021, 0.4539, 0.7591], ["O", 0.3883, 0.115, 0.7663], ["Ti", 0.0272, 0.3269, 0.62], ["O", 0.2637, 0.1765, 0.8999], ["O", 0.714, 0.0568, 0.9702], ["O", 0.6763, 0.2582, 0.7929], ["O", 0.4223, 0.4297, 0.6088], ["O", 0.0744, 0.2753, 0.9456], ["O", 0.5789, 0.7833, 0.5476], ["O", 0.7337, 0.5221, 0.9504], ["O", 0.5022, 0.4241, 0.8955], ["O", 0.8029, 0.064, 0.644], ["N", 0.2454, 0.5331, 0.7675], ["Ti", 0.3478, 0.0814, 0.5464], ["Y", 0.6289, 0.4137, 0.8373], ["Ti", 0.7899, 0.1612, 0.5685], ["N", 0.3113, 0.8405, 0.691], ["Ti", 0.7766, 0.9955, 0.9113], ["O", 0.5848, 0.0324, 0.8022], ["Ti", 0.8939, 0.4884, 0.7092], ["O", 0.1812, 0.0617, 0.5676], ["O", 0.021, 0.4255, 0.6729], ["N", 0.2312, 0.7624, 0.8803], ["O", 0.0462, 0.0936, 0.4792], ["N", 0.6283, 0.5123, 0.7747], ["Ti", 0.1142, 0.6472, 0.5366], ["Ti", 0.496, 0.4752, 0.7449], ["Y", 0.5103, 0.9288, 0.7498], ["Ti", 0.9753, 0.9857, 0.7743], ["Y", 0.6916, 0.7418, 0.6475], ["Ti", 0.9157, 0.9859, 0.6742], ["O", 0.4774, 0.7252, 0.6469], ["O", 0.9662, 0.5128, 0.5809], ["O", 0.7964, 0.3448, 0.8765], ["O", 0.0517, 0.1838, 0.6382], ["Ti", 0.6626, 0.6723, 0.7591], ["N", 0.376, 0.9044, 0.9675], ["O", 0.1377, 0.9894, 0.8737], ["Ti", 0.1528, 0.4664, 0.7151], ["Ti", 0.2792, 0.4977, 0.6144], ["O", 0.6789, 0.6028, 0.5967]]}, "structure_after_r2scan": {"lattice_angstrom": [[11.229, 0.0, 0.0], [0.0, 11.229, 0.0], [0.0, 0.0, 30.71]], "sites_fractional": [["Ge", 0.9737, 0.9723, 0.4523], ["Ge", 0.2723, 0.2592, 0.4603], ["Ge", 0.9996, 0.497, 0.451], ["Ge", 0.2912, 0.7919, 0.4506], ["Ge", 0.4536, 0.9479, 0.4558], ["Ge", 0.7913, 0.2708, 0.4634], ["Ge", 0.4812, 0.4791, 0.4613], ["Ge", 0.7864, 0.7695, 0.4599], ["Ge", 0.377, 0.1175, 0.4121], ["Ge", 0.3761, 0.6208, 0.4117], ["Ge", 0.8675, 0.1231, 0.4092], ["Ge", 0.8768, 0.6288, 0.4075], ["Si", 0.1348, 0.3716, 0.4115], ["Si", 0.1299, 0.8778, 0.4082], ["Si", 0.6337, 0.3742, 0.4172], ["Si", 0.627, 0.8708, 0.4158], ["Si", 0.2487, 0.0033, 0.3651], ["Si", 0.2503, 0.4985, 0.3666], ["Si", 0.7413, 0.9966, 0.3675], ["Si", 0.747, 0.4983, 0.3676], ["Ge", 0.0027, 0.2502, 0.3671], ["Ge", 0.0052, 0.7532, 0.3648], ["Ge", 0.5068, 0.2512, 0.3693], ["Ge", 0.5053, 0.7488, 0.3673], ["Ge", 0.1264, 0.1236, 0.3199], ["Ge", 0.3736, 0.3764, 0.3199], ["Ge", 0.1264, 0.6236, 0.3199], ["Ge", 0.3736, 0.8764, 0.3199], ["Ge", 0.6264, 0.1236, 0.3199], ["Ge", 0.8736, 0.3764, 0.3199], ["Ge", 0.6264, 0.6236, 0.3199], ["Ge", 0.8736, 0.8764, 0.3199], ["Ge", 0.0014, 0.9986, 0.2732], ["Ge", 0.2486, 0.2514, 0.2732], ["Ge", 0.0014, 0.4986, 0.2732], ["Ge", 0.2486, 0.7514, 0.2732], ["Ge", 0.5014, 0.9986, 0.2732], ["Ge", 0.7486, 0.2514, 0.2732], ["Ge", 0.5014, 0.4986, 0.2732], ["Ge", 0.7486, 0.7514, 0.2732], ["Ge", 0.3736, 0.1236, 0.2275], ["Ge", 0.3736, 0.6236, 0.2275], ["Ge", 0.8736, 0.1236, 0.2275], ["Ge", 0.8736, 0.6236, 0.2275], ["Si", 0.1264, 0.3764, 0.2275], ["Si", 0.1264, 0.8764, 0.2275], ["Si", 0.6264, 0.3764, 0.2275], ["Si", 0.6264, 0.8764, 0.2275], ["Si", 0.2486, 0.9986, 0.1828], ["Si", 0.2486, 0.4986, 0.1828], ["Si", 0.7486, 0.9986, 0.1828], ["Si", 0.7486, 0.4986, 0.1828], ["Ge", 0.0014, 0.2514, 0.1828], ["Ge", 0.0014, 0.7514, 0.1828], ["Ge", 0.5014, 0.2514, 0.1828], ["Ge", 0.5014, 0.7514, 0.1828], ["Ge", 0.1264, 0.1236, 0.1371], ["Ge", 0.3736, 0.3764, 0.1371], ["Ge", 0.1264, 0.6236, 0.1371], ["Ge", 0.3736, 0.8764, 0.1371], ["Ge", 0.6264, 0.1236, 0.1371], ["Ge", 0.8736, 0.3764, 0.1371], ["Ge", 0.6264, 0.6236, 0.1371], ["Ge", 0.8736, 0.8764, 0.1371], ["Ge", 0.0068, 0.9999, 0.0918], ["Ge", 0.2434, 0.2563, 0.0907], ["Ge", 0.9995, 0.5058, 0.0899], ["Ge", 0.2486, 0.7452, 0.0899], ["Ge", 0.4978, 0.0002, 0.0901], ["Ge", 0.7473, 0.2523, 0.0894], ["Ge", 0.4986, 0.5032, 0.0875], ["Ge", 0.7427, 0.7494, 0.0896], ["Ge", 0.3581, 0.1185, 0.0465], ["Ge", 0.3596, 0.6163, 0.0379], ["Ge", 0.8864, 0.1297, 0.0466], ["Ge", 0.8676, 0.6253, 0.0433], ["Si", 0.1333, 0.3926, 0.0441], ["Si", 0.1287, 0.8744, 0.0472], ["Si", 0.6221, 0.3761, 0.042], ["Si", 0.6137, 0.8706, 0.0432], ["Si", 0.2492, 0.9833, 0.9991], ["Si", 0.2602, 0.4755, 0.9867], ["Si", 0.7704, 0.9824, 0.0131], ["Si", 0.7703, 0.4749, 0.0], ["Ge", 0.9953, 0.2809, 0.0021], ["Ge", 0.9756, 0.782, 0.0034], ["Ge", 0.461, 0.2694, 0.0036], ["Ge", 0.45, 0.7629, 0.9857], ["O", 0.0462, 0.6441, 0.7149], ["O", 0.4896, 0.18, 0.9526], ["O", 0.2778, 0.3959, 0.8823], ["N", 0.0298, 0.7391, 0.9522], ["N", 0.2122, 0.5392, 0.9392], ["Ti", 0.8235, 0.502, 0.9031], ["O", 0.2171, 0.059, 0.7158], ["O", 0.8434, 0.634, 0.7505], ["N", 0.1599, 0.753, 0.788], ["N", 0.9032, 0.3879, 0.476], ["N", 0.7833, 0.3493, 0.7196], ["Ti", 0.0763, 0.1367, 0.5382], ["N", 0.3561, 0.3618, 0.9726], ["Ti", 0.3823, 0.2855, 0.9117], ["O", 0.9031, 0.0914, 0.7333], ["O", 0.683, 0.7806, 0.8069], ["Ti", 0.5325, 0.0172, 0.963], ["N", 0.8875, 0.8726, 0.4842], ["O", 0.2261, 0.5812, 0.5734], ["Ti", 0.7878, 0.2211, 0.7562], ["O", 0.9092, 0.1011, 0.9136], ["N", 0.4733, 0.2843, 0.724], ["N", 0.4277, 0.1929, 0.5659], ["Ti", 0.3444, 0.685, 0.6847], ["Ti", 0.3097, 0.197, 0.7167], ["N", 0.0937, 0.482, 0.8436], ["Y", 0.1976, 0.0143, 0.6449], ["O", 0.6734, 0.0442, 0.5605], ["O", 0.8583, 0.8895, 0.9883], ["O", 0.7733, 0.6059, 0.8619], ["O", 0.8494, 0.8465, 0.6896], ["O", 0.3588, 0.8579, 0.7767], ["O", 0.0185, 0.9298, 0.6344], ["Ti", 0.0417, 0.344, 0.8103], ["O", 0.8229, 0.8085, 0.5974], ["Ti", 0.3187, 0.6829, 0.7884], ["O", 0.9105, 0.8403, 0.7869], ["Ti", 0.5449, 0.061, 0.8617], ["O", 0.2537, 0.7577, 0.5046], ["O", 0.0268, 0.2696, 0.8697], ["O", 0.4601, 0.2031, 0.8623], ["Ti", 0.7946, 0.4813, 0.6087], ["Ti", 0.6343, 0.0663, 0.6649], ["O", 0.7449, 0.4623, 0.5482], ["O", 0.0452, 0.9066, 0.7227], ["N", 0.5775, 0.9556, 0.9145], ["O", 0.8897, 0.273, 0.803], ["O", 0.3749, 0.3705, 0.4768], ["Ti", 0.4965, 0.2266, 0.7807], ["Ti", 0.3545, 0.8485, 0.9062], ["N", 0.4349, 0.3784, 0.7994], ["Ti", 0.8588, 0.1897, 0.8612], ["O", 0.6323, 0.7647, 0.72], ["O", 0.6736, 0.1393, 0.7197], ["Ti", 0.8829, 0.3764, 0.5378], ["Ti", 0.0725, 0.5948, 0.7973], ["N", 0.412, 0.6391, 0.7384], ["O", 0.5207, 0.5462, 0.5105], ["N", 0.1394, 0.0475, 0.9715], ["Ti", 0.1054, 0.3954, 0.9009], ["O", 0.3275, 0.1733, 0.6559], ["O", 0.2407, 0.5506, 0.6708], ["N", 0.6046, 0.9168, 0.6295], ["O", 0.0537, 0.7771, 0.5594], ["O", 0.3912, 0.9669, 0.8648], ["Ti", 0.9517, 0.7668, 0.7281], ["N", 0.3578, 0.594, 0.8405], ["Y", 0.2579, 0.1056, 0.8369], ["Ti", 0.4345, 0.2543, 0.6192], ["O", 0.4981, 0.9965, 0.6967], ["Ti", 0.639, 0.6236, 0.541], ["Ti", 0.6189, 0.3118, 0.6932], ["Ti", 0.091, 0.11, 0.9214], ["Ti", 0.8324, 0.7626, 0.8429], ["Ti", 0.4434, 0.891, 0.6508], ["O", 0.017, 0.2754, 0.5598], ["O", 0.1914, 0.2841, 0.8064], ["O", 0.9294, 0.0497, 0.5625], ["Ti", 0.1156, 0.8402, 0.8422], ["O", 0.0685, 0.5732, 0.4946], ["O", 0.8074, 0.8687, 0.8838], ["N", 0.4371, 0.7058, 0.9294], ["N", 0.3893, 0.9548, 0.5976], ["O", 0.8126, 0.5594, 0.6649], ["N", 0.0009, 0.7171, 0.8531], ["Ti", 0.0923, 0.6594, 0.9109], ["O", 0.4554, 0.9889, 0.512], ["O", 0.9001, 0.0637, 0.8249], ["O", 0.5742, 0.467, 0.6912], ["O", 0.9831, 0.5064, 0.9163], ["N", 0.7088, 0.1176, 0.8756], ["O", 0.8672, 0.3714, 0.9903], ["N", 0.7886, 0.2312, 0.5214], ["Ti", 0.5568, 0.9281, 0.5702], ["Ti", 0.2876, 0.4375, 0.8188], ["Ti", 0.2147, 0.9072, 0.7483], ["N", 0.5916, 0.2148, 0.6421], ["O", 0.8301, 0.301, 0.6082], ["O", 0.1631, 0.3495, 0.6172], ["Ti", 0.3734, 0.5601, 0.9], ["O", 0.2145, 0.3283, 0.717], ["O", 0.2337, 0.1848, 0.5091], ["Ti", 0.9462, 0.8833, 0.5814], ["N", 0.133, 0.9854, 0.796], ["O", 0.7463, 0.6645, 0.4995], ["N", 0.0087, 0.4593, 0.7624], ["O", 0.3606, 0.1331, 0.7737], ["Ti", 0.0087, 0.3025, 0.6288], ["O", 0.2525, 0.1873, 0.9058], ["O", 0.7025, 0.0569, 0.974], ["O", 0.6587, 0.2667, 0.7949], ["O", 0.4048, 0.4157, 0.6151], ["O", 0.0639, 0.2833, 0.9496], ["O", 0.58, 0.7779, 0.5496], ["O", 0.7335, 0.5305, 0.9532], ["O", 0.4884, 0.4391, 0.8981], ["O", 0.7988, 0.0595, 0.6457], ["N", 0.2236, 0.5345, 0.7712], ["Ti", 0.3427, 0.0704, 0.5499], ["Y", 0.6121, 0.4226, 0.8396], ["Ti", 0.7909, 0.1437, 0.5727], ["N", 0.2893, 0.8419, 0.6856], ["Ti", 0.7638, 0.0074, 0.9139], ["O", 0.5663, 0.0485, 0.8044], ["Ti", 0.8824, 0.4831, 0.7131], ["O", 0.1782, 0.0572, 0.5736], ["O", 0.0034, 0.413, 0.6779], ["N", 0.2194, 0.7755, 0.8862], ["O", 0.0433, 0.0808, 0.4844], ["N", 0.6135, 0.5289, 0.7784], ["Ti", 0.1453, 0.6681, 0.5338], ["Ti", 0.4879, 0.482, 0.7446], ["Y", 0.538, 0.9053, 0.7586], ["Ti", 0.9726, 0.9947, 0.7786], ["Y", 0.6959, 0.7395, 0.6497], ["Ti", 0.9204, 0.0018, 0.6773], ["O", 0.4702, 0.7223, 0.6502], ["O", 0.9408, 0.4855, 0.5869], ["O", 0.7829, 0.3625, 0.8785], ["O", 0.0277, 0.1587, 0.6516], ["Ti", 0.6871, 0.6705, 0.7636], ["N", 0.3692, 0.9146, 0.9706], ["O", 0.1239, 0.0009, 0.8786], ["Ti", 0.1395, 0.472, 0.7179], ["Ti", 0.258, 0.4755, 0.6163], ["O", 0.6718, 0.6003, 0.6006]]}, "definitions": "The barrier for holes is the channel's valence edge less the insulator's, and that for electrons is the insulator's conduction edge less the channel's. By our own rule, the glass's valence edge passes over one filled level for every 20 anions, which in oxides usually puts it 0.2 to 0.7 eV under the highest, and with nitrogen can put it further. Its conduction edge passes over up to as many empty levels that are spread over fewer than ten atoms.", "run_times": ["r²SCAN and HSE06 on the channel's crystal in our DFT code (8 atoms): 227 s on 16 vCPUs (AMD EPYC).", "melt, quench and vibrations of the glass with PET-MAD, 6 runs (108 atoms): 2,085 to 2,229 s each on 4 vCPUs (AMD EPYC).", "r²SCAN relaxation of the glass in our DFT code, 6 runs (108 atoms): 221 to 739 s each on 16 vCPUs (Intel Xeon).", "levels of the glass in our DFT code, once with HSE06 and twice with dielectric-dependent PBE0, 6 runs (108 atoms): 300 to 381 s each on 16 vCPUs (AMD EPYC, Intel Xeon).", "melt and quench of the insulator on the channel with PET-MAD, 10 runs (234 atoms): 623 to 1,504 s each on 16 vCPUs (AMD EPYC, Intel Xeon).", "r²SCAN relaxation of the stack in our DFT code, 10 runs (234 atoms): 295 to 646 s each on 16 vCPUs (Intel Xeon)."]}